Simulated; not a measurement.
{"material": "Al(111) on Al₂O₃(100) (β-gallia structure)", "family": "metal films on oxides and halides", "design": {"metal": "Al(111)", "substrate": "theta-Al2O3(100)"}, "interface": "Al(111) on Al₂O₃(100) (β-gallia structure)", "metal_structure": "fcc", "model": "A clean film on a clean face, at 0 K. It is strained to a common cell with at least six of its atoms to a layer, and never to a smaller one or a multiple of that, even where the two lattices match, so it usually meets the face at many different sites. The work of adhesion is the work to part them, or twice the metal's surface energy if that is less. The contact angle follows from it by the Young–Dupré equation.", "method": "r²SCAN+rVV10 with PAW at 450 eV, in the DFT code. The learned potential PET-MAD searched for the face's reconstruction and the film's placing, and DFT relaxed the lowest that it found, with the ceramic's lower half held and the film's outer layers rigid. There is no dipole correction. Each material's crystal and surface energy, and an insulator's band edges, were calculated once beforehand, and aren't among this design's timed runs.", "check_against_measurements": {"summary": "The work of adhesion was compared with published wetting, mostly read at second hand (Harding 1970, Ogino 1973, Li 1992, Gladkikh 2015, and others). Nearly all is of liquid drops, whose works were divided by 0.78, the median ratio of the liquids' measured tensions to the calculated surface energies. On 46 pairs, changes were 0.73 J/m² off, against 0.84 for predicting none, but changes of substrate alone were no better than predicting none, and Fe, Co and Ni on silica came out about 1 J/m² too low. So the least change is supported only for a change of metal. A single contact angle, fitted to all pairs, does better, at 0.60. Pairs that reacted in the laboratory were left out, though some are allowed here, such as Ti on MgO. The angle was not scored, and the height and the barrier are unchecked. Three pairs that were found later, on Y₂O₃ and BaTiO₃, were missed by 0.4 to 0.6 J/m², and leave those figures nearly as they are. Only 16 of the listed crystals were compared, so the rest are unchecked, as are films of Sb, Bi and compounds.", "properties": {"work of adhesion": {"bar": "missed, with an error in a change of 0.73 J/m² where at most 0.45 was allowed, and 73% of signs right where 80% were needed", "least_change_taken_as_resolved": "0.8 J/m²"}}, "failed": {"a work of adhesion's change between two substrates": "an error in a change of 0.68 J/m², against a bar of 0.45 and 0.60 for predicting no change"}}, "work_of_adhesion_J_per_m2": 0.35, "work_to_part_J_per_m2": 0.35, "work_to_part_before_sides_relax_J_per_m2": 0.55, "work_to_part_by_PET_MAD_J_per_m2": 0.11, "given_back_as_sides_relax_J_per_m2": {"film": 0.1, "ceramic": 0.1}, "contact_angle_degrees": 131, "metal_surface_energy_J_per_m2": 1.03, "ceramic_surface_energy_mean_of_both_faces_J_per_m2": 1.01, "first_layer_above_highest_ceramic_atom_angstrom": 2.84, "first_layer_to_nearest_ceramic_atom": {"Al–O": {"least_angstrom": 2.02, "mean_angstrom": 3.33, "film_atoms": 12, "film_atoms_near_the_least": 1, "near_means_within_angstrom": 0.35}, "Al–Al": {"least_angstrom": 3.22, "mean_angstrom": 3.7, "film_atoms": 12, "film_atoms_near_the_least": 4, "near_means_within_angstrom": 0.35}}, "in_the_top_angstrom_of_a_cell_of_the_bare_face": "2 O and 2 Al", "area_angstrom2": 81.5, "film_principal_strains": [-0.0054, -0.0091], "angle_as_laid_between_film_shortest_in_plane_bond_and_face_shortest_repeat_degrees": 30.1, "k_mesh": [5, 2, 1], "electron_barrier_with_HSE06_edges_eV": 2.28, "ceramic_HSE06_gap_on_its_mesh_eV": 6.62, "barrier_range_over_the_middle_atoms_eV": 0.32, "barrier_definition": "The bulk's HSE06 conduction edge, lined up on the electrostatic potential at the slab's middle atoms, less the slab's r²SCAN+rVV10 Fermi level. The range is the span of those atoms' line-ups. That span is between single sites of a thin, relaxed slab, and isn't the mean's error. In 173 test designs the innermost atoms alone moved the mean by at most about 0.25 eV.", "bulk_HSE06_and_r2SCAN_edges_seconds_on_16_CPUs": 48, "crystals": ["Al₂O₃ is indexed in C2/m, with a = 11.780 Å, b = 2.905 Å, c = 5.611 Å, β = 104.1°, as DFT relaxed it. It started from the Crystallography Open Database's entry 1200005, which PET-MAD relaxed first."], "structure_relaxed_by_PET_MAD": {"cell_angstrom": [[0.0, 5.611, 0.0], [-14.524, 0.0, 0.0], [0.0, 0.0, 30.791]], "elements": ["O", "O", "O", "O", "O", "O", "O", "O", "O", "O", "Al", "Al", "Al", "Al", "Al", "Al", "Al", "Al", "Al", "Al", "O", "O", "O", "O", "O", "O", "O", "O", "O", "O", "Al", "Al", "Al", "Al", "Al", "Al", "Al", "Al", "Al", "Al", "O", "O", "O", "O", "O", "O", "O", "O", "O", "O", "O", "O", "O", "O", "O", "O", "O", "O", "O", "O", "Al", "Al", "Al", "Al", "Al", "Al", "Al", "Al", "Al", "Al", "O", "O", "O", "O", "O", "O", "O", "O", "O", "O", "Al", "Al", "Al", "Al", "Al", "Al", "Al", "Al", "Al", "Al", "O", "O", "O", "O", "O", "O", "O", "O", "O", "O", "Al", "Al", "Al", "Al", "Al", "Al", "Al", "Al", "Al", "Al", "Al", "Al", "Al", "Al", "Al", "Al", "Al", "Al", "Al", "Al", "Al", "Al", "Al", "Al", "Al", "Al", "Al", "Al", "Al", "Al", "Al", "Al", "Al", "Al", "Al", "Al", "Al", "Al", "Al", "Al", "Al", "Al", "Al", "Al", "Al", "Al", "Al", "Al"], "positions_angstrom": [[-11.619, 2.686, 5.5], [-8.714, 2.686, 5.5], [-5.81, 2.686, 5.5], [-2.905, 2.686, 5.5], [0.0, 2.686, 5.5], [-11.619, 0.238, 5.529], [-8.714, 0.238, 5.529], [-5.81, 0.238, 5.529], [-2.905, 0.238, 5.529], [0.0, 0.238, 5.529], [-10.167, 1.467, 5.748], [-7.262, 1.467, 5.748], [-4.357, 1.467, 5.748], [-1.452, 1.467, 5.748], [-13.072, 1.467, 5.748], [-11.62, 4.261, 6.349], [-8.715, 4.261, 6.349], [-5.81, 4.261, 6.349], [-2.905, 4.261, 6.349], [-0.0, 4.261, 6.349], [-10.167, 4.24, 7.364], [-7.262, 4.24, 7.364], [-4.357, 4.24, 7.364], [-1.453, 4.24, 7.364], [-13.072, 4.24, 7.364], [-10.167, 1.496, 7.562], [-7.262, 1.496, 7.562], [-4.357, 1.496, 7.562], [-1.453, 1.496, 7.562], [-13.072, 1.496, 7.562], [-11.62, 1.459, 8.522], [-8.715, 1.459, 8.522], [-5.81, 1.459, 8.522], [-2.905, 1.459, 8.522], [-0.0, 1.459, 8.522], [-10.167, 4.338, 9.262], [-7.262, 4.338, 9.262], [-4.357, 4.338, 9.262], [-1.452, 4.338, 9.262], [-13.072, 4.338, 9.262], [-11.619, 5.516, 9.298], [-8.714, 5.516, 9.298], [-5.81, 5.516, 9.298], [-2.905, 5.516, 9.298], [0.0, 5.516, 9.298], [-11.619, 2.982, 9.436], [-8.714, 2.982, 9.436], [-5.81, 2.982, 9.436], [-2.905, 2.982, 9.436], [0.0, 2.982, 9.436], [-10.166, 4.164, 11.2], [-7.25, 4.163, 11.214], [-4.357, 4.166, 11.215], [-1.468, 4.166, 11.217], [-13.078, 4.164, 11.202], [-10.168, 1.655, 11.318], [-7.248, 1.656, 11.348], [-4.358, 1.657, 11.359], [-1.472, 1.66, 11.355], [-13.078, 1.657, 11.321], [-11.622, 2.826, 11.36], [-8.72, 2.823, 11.362], [-5.81, 2.83, 11.367], [-2.909, 2.833, 11.368], [-0.0, 2.827, 11.366], [-10.171, 0.093, 12.079], [-7.255, 0.089, 12.102], [-4.357, 0.089, 12.108], [-1.463, 0.092, 12.107], [-13.072, 0.094, 12.082], [-11.621, 0.059, 13.063], [-8.718, 0.061, 13.059], [-5.799, 0.03, 13.107], [-2.918, 0.035, 13.115], [-0.001, 0.064, 13.065], [-11.624, 2.924, 13.27], [-8.726, 2.926, 13.268], [-5.8, 2.928, 13.314], [-2.928, 2.936, 13.325], [-0.001, 2.933, 13.275], [-10.177, 2.903, 14.268], [-7.286, 2.914, 14.265], [-4.369, 2.833, 14.312], [-1.441, 2.926, 14.275], [-13.07, 2.907, 14.271], [-11.622, 0.087, 14.885], [-8.748, 0.091, 14.874], [-5.89, 0.107, 14.925], [-2.828, 0.128, 14.935], [0.03, 0.099, 14.881], [-10.172, 1.32, 15.097], [-7.288, 1.334, 15.09], [-4.363, 1.231, 15.112], [-1.432, 1.347, 15.102], [-13.071, 1.324, 15.099], [-10.172, 4.472, 15.127], [-7.294, 4.484, 15.117], [-4.394, 4.334, 15.389], [-1.436, 4.496, 15.129], [-13.074, 4.477, 15.127], [-16.651, 2.802, 18.335], [-16.648, 5.553, 18.33], [-18.955, 4.191, 17.348], [-21.33, 2.79, 18.321], [-18.999, 6.983, 18.198], [-21.323, 5.553, 18.308], [-23.816, 4.176, 18.314], [-26.26, 2.774, 18.377], [-23.784, 6.981, 18.334], [-26.258, 5.587, 18.425], [-14.175, 4.17, 18.348], [-14.208, 6.975, 18.358], [-14.987, 2.769, 20.682], [-14.982, 5.578, 20.684], [-17.417, 4.175, 20.652], [-19.802, 2.779, 20.649], [-17.418, 6.979, 20.615], [-19.799, 5.571, 20.641], [-22.218, 4.176, 20.64], [-24.642, 2.776, 20.676], [-22.22, 6.982, 20.658], [-24.632, 5.579, 20.681], [-27.08, 4.172, 20.688], [-27.078, 6.985, 20.689], [-13.359, 2.773, 22.988], [-13.359, 5.579, 22.988], [-15.78, 4.176, 22.988], [-18.2, 2.773, 22.988], [-15.78, 6.982, 22.988], [-18.2, 5.579, 22.988], [-20.621, 4.176, 22.988], [-23.042, 2.773, 22.988], [-20.621, 6.982, 22.988], [-23.042, 5.579, 22.988], [-25.462, 4.176, 22.988], [-25.462, 6.982, 22.988], [-16.586, 2.773, 25.291], [-16.586, 5.579, 25.291], [-19.007, 4.176, 25.291], [-21.428, 2.773, 25.291], [-19.007, 6.982, 25.291], [-21.428, 5.579, 25.291], [-23.848, 4.176, 25.291], [-26.269, 2.773, 25.291], [-23.848, 6.982, 25.291], [-26.269, 5.579, 25.291], [-14.166, 4.176, 25.291], [-14.166, 6.982, 25.291]]}, "structure_relaxed_by_DFT": {"cell_angstrom": [[0.0, 5.611, 0.0], [-14.524, 0.0, 0.0], [0.0, 0.0, 30.791]], "elements": ["O", "O", "O", "O", "O", "O", "O", "O", "O", "O", "Al", "Al", "Al", "Al", "Al", "Al", "Al", "Al", "Al", "Al", "O", "O", "O", "O", "O", "O", "O", "O", "O", "O", "Al", "Al", "Al", "Al", "Al", "Al", "Al", "Al", "Al", "Al", "O", "O", "O", "O", "O", "O", "O", "O", "O", "O", "O", "O", "O", "O", "O", "O", "O", "O", "O", "O", "Al", "Al", "Al", "Al", "Al", "Al", "Al", "Al", "Al", "Al", "O", "O", "O", "O", "O", "O", "O", "O", "O", "O", "Al", "Al", "Al", "Al", "Al", "Al", "Al", "Al", "Al", "Al", "O", "O", "O", "O", "O", "O", "O", "O", "O", "O", "Al", "Al", "Al", "Al", "Al", "Al", "Al", "Al", "Al", "Al", "Al", "Al", "Al", "Al", "Al", "Al", "Al", "Al", "Al", "Al", "Al", "Al", "Al", "Al", "Al", "Al", "Al", "Al", "Al", "Al", "Al", "Al", "Al", "Al", "Al", "Al", "Al", "Al", "Al", "Al", "Al", "Al", "Al", "Al", "Al", "Al", "Al", "Al"], "positions_angstrom": [[-11.619, 2.686, 5.5], [-8.714, 2.686, 5.5], [-5.81, 2.686, 5.5], [-2.905, 2.686, 5.5], [0.0, 2.686, 5.5], [-11.619, 0.238, 5.529], [-8.714, 0.238, 5.529], [-5.81, 0.238, 5.529], [-2.905, 0.238, 5.529], [0.0, 0.238, 5.529], [-10.167, 1.467, 5.748], [-7.262, 1.467, 5.748], [-4.357, 1.467, 5.748], [-1.452, 1.467, 5.748], [-13.072, 1.467, 5.748], [-11.62, 4.261, 6.349], [-8.715, 4.261, 6.349], [-5.81, 4.261, 6.349], [-2.905, 4.261, 6.349], [-0.0, 4.261, 6.349], [-10.167, 4.24, 7.364], [-7.262, 4.24, 7.364], [-4.357, 4.24, 7.364], [-1.453, 4.24, 7.364], [-13.072, 4.24, 7.364], [-10.167, 1.496, 7.562], [-7.262, 1.496, 7.562], [-4.357, 1.496, 7.562], [-1.453, 1.496, 7.562], [-13.072, 1.496, 7.562], [-11.62, 1.459, 8.522], [-8.715, 1.459, 8.522], [-5.81, 1.459, 8.522], [-2.905, 1.459, 8.522], [-0.0, 1.459, 8.522], [-10.167, 4.338, 9.262], [-7.262, 4.338, 9.262], [-4.357, 4.338, 9.262], [-1.452, 4.338, 9.262], [-13.072, 4.338, 9.262], [-11.619, 5.516, 9.298], [-8.714, 5.516, 9.298], [-5.81, 5.516, 9.298], [-2.905, 5.516, 9.298], [0.0, 5.516, 9.298], [-11.619, 2.982, 9.436], [-8.714, 2.982, 9.436], [-5.81, 2.982, 9.436], [-2.905, 2.982, 9.436], [0.0, 2.982, 9.436], [-10.166, 4.165, 11.186], [-7.253, 4.164, 11.199], [-4.358, 4.166, 11.2], [-1.466, 4.166, 11.201], [-13.077, 4.165, 11.187], [-10.168, 1.65, 11.297], [-7.25, 1.648, 11.327], [-4.359, 1.648, 11.335], [-1.471, 1.65, 11.332], [-13.078, 1.651, 11.299], [-11.622, 2.821, 11.375], [-8.718, 2.818, 11.378], [-5.81, 2.824, 11.387], [-2.911, 2.826, 11.388], [-0.002, 2.82, 11.38], [-10.17, 0.093, 12.085], [-7.257, 0.088, 12.112], [-4.36, 0.087, 12.118], [-1.467, 0.089, 12.116], [-13.076, 0.094, 12.086], [-11.623, 0.061, 13.05], [-8.72, 0.061, 13.056], [-5.803, 0.028, 13.102], [-2.92, 0.03, 13.109], [-0.002, 0.063, 13.058], [-11.623, 2.921, 13.247], [-8.724, 2.923, 13.248], [-5.801, 2.922, 13.286], [-2.926, 2.927, 13.294], [-0.001, 2.928, 13.251], [-10.176, 2.905, 14.259], [-7.282, 2.912, 14.259], [-4.366, 2.839, 14.297], [-1.443, 2.918, 14.264], [-13.071, 2.907, 14.259], [-11.623, 0.09, 14.882], [-8.745, 0.092, 14.886], [-5.882, 0.103, 14.933], [-2.842, 0.115, 14.944], [0.023, 0.096, 14.886], [-10.175, 1.321, 15.067], [-7.288, 1.33, 15.067], [-4.365, 1.237, 15.079], [-1.433, 1.337, 15.07], [-13.07, 1.323, 15.066], [-10.175, 4.476, 15.093], [-7.291, 4.482, 15.091], [-4.386, 4.346, 15.352], [-1.438, 4.488, 15.098], [-13.072, 4.479, 15.092], [-16.59, 2.8, 18.268], [-16.599, 5.571, 18.25], [-18.937, 4.202, 17.366], [-21.35, 2.8, 18.26], [-18.976, 7.013, 18.169], [-21.33, 5.569, 18.234], [-23.811, 4.186, 18.269], [-26.241, 2.774, 18.314], [-23.788, 6.989, 18.27], [-26.242, 5.585, 18.337], [-14.145, 4.18, 18.298], [-14.165, 6.984, 18.301], [-14.967, 2.778, 20.623], [-14.967, 5.585, 20.62], [-17.402, 4.186, 20.583], [-19.781, 2.79, 20.591], [-17.39, 6.988, 20.566], [-19.776, 5.575, 20.572], [-22.2, 4.185, 20.586], [-24.625, 2.777, 20.62], [-22.196, 6.987, 20.593], [-24.62, 5.587, 20.615], [-27.057, 4.18, 20.635], [-27.057, 6.987, 20.636], [-13.35, 2.778, 22.922], [-13.35, 5.584, 22.922], [-15.771, 4.181, 22.922], [-18.192, 2.778, 22.922], [-15.771, 6.987, 22.922], [-18.192, 5.584, 22.922], [-20.612, 4.181, 22.922], [-23.033, 2.778, 22.922], [-20.612, 6.987, 22.922], [-23.033, 5.584, 22.922], [-25.454, 4.181, 22.922], [-25.454, 6.987, 22.922], [-16.578, 2.778, 25.226], [-16.578, 5.584, 25.226], [-18.999, 4.181, 25.226], [-21.419, 2.778, 25.226], [-18.999, 6.987, 25.226], [-21.419, 5.584, 25.226], [-23.84, 4.181, 25.226], [-26.261, 2.778, 25.226], [-23.84, 6.987, 25.226], [-26.261, 5.584, 25.226], [-14.157, 4.181, 25.226], [-14.157, 6.987, 25.226]]}, "notes_on_the_results": {"warnings": ["The ceramic's top, from which the height is taken, is at its highest O, and 0.23 Å above the bare face's. Of the atoms in its outer 1 Å, 1 of 10 O has risen by 0.23 Å. The rest have kept their heights within 0.1 Å."]}, "run_times": ["search of a film's placings with PET-MAD (148 atoms): 153 s on 16 vCPUs (AMD EPYC).", "r²SCAN+rVV10 relaxation of a slab, 5 runs (48 to 148 atoms): 42 to 347 s each on 16 vCPUs (AMD EPYC, Intel Xeon).", "r²SCAN+rVV10 levels of a slab (148 atoms): 126 s on 16 vCPUs (AMD EPYC)."]}